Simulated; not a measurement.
{"material": "amorphous Si₈₅Y₉Al₆ oxynitride with 37% N", "nominal_atomic_percent": {"Al": 2.29, "N": 22.9, "O": 39.0, "Si": 32.39, "Y": 3.43}, "how_its_cells_were_made": "The learned potential PET-MAD-S 1.6 cooled 6 melts of about 99 atoms (starting temperature 3900 to 4300 K) at 86 to 95 K/ps, with its pressure corrected to DFT's, to 45% of their starting temperature, and then to 300 K in a few ps. VASP, in r²SCAN+rVV10 without spin, then relaxed each glass's atoms and volume at 0 K. Springs kept the hot anions from pairing. So fast a quench leaves more disorder than a real glass has, and the composition may really crystallise or unmix.", "cell": "Number 1 of 6. One cell's values scatter about the glass's.", "atoms_in_the_cell": {"Al": 2, "N": 23, "O": 39, "Si": 33, "Y": 3}, "structure": {"method": "A learned potential's quench, last relaxed in r²SCAN+rVV10 by our DFT code.", "cubic_cell_side_angstrom": 11.024, "positions_angstrom": {"Al": [[7.63, 1.97, 1.02], [8.57, 4.85, 2.74]], "N": [[9.56, 5.39, 9.73], [10.16, 2.42, 5.78], [9.11, 4.81, 4.56], [1.16, 2.27, 3.62], [5.49, 1.13, 9.05], [4.53, 6.04, 2.4], [3.83, 8.65, 3.01], [5.79, 7.4, 4.67], [3.13, 7.64, 0.2], [0.05, 7.22, 10.7], [3.71, 10.81, 7.83], [2.8, 0.09, 2.1], [8.38, 7.37, 0.26], [4.8, 9.6, 10.1], [10.01, 5.55, 1.73], [6.96, 3.8, 9.21], [5.28, 7.13, 9.12], [2.62, 4.69, 6.92], [5.75, 8.02, 0.99], [7.21, 6.05, 2.36], [7.24, 5.99, 8.3], [4.98, 4.6, 6.23], [7.65, 8.82, 7.81]], "O": [[5.92, 0.65, 6.38], [2.97, 8.39, 8.53], [7.36, 0.29, 4.24], [7.82, 3.38, 2.0], [0.16, 5.42, 6.16], [7.85, 1.56, 10.31], [3.98, 2.42, 7.29], [0.47, 3.3, 7.94], [9.13, 9.62, 2.94], [10.17, 7.75, 8.24], [1.48, 9.42, 6.73], [5.46, 2.31, 4.44], [5.35, 10.55, 1.55], [10.8, 6.86, 4.02], [2.88, 2.95, 2.05], [0.95, 1.17, 0.98], [4.5, 4.52, 9.01], [6.1, 4.64, 3.93], [1.3, 5.01, 2.92], [1.0, 5.82, 8.58], [1.1, 9.56, 0.35], [5.89, 2.44, 0.41], [9.08, 4.24, 7.32], [6.19, 5.52, 11.01], [3.21, 4.08, 4.37], [1.12, 7.44, 1.99], [9.86, 9.81, 6.73], [3.17, 6.68, 5.01], [0.38, 0.1, 4.99], [7.38, 3.12, 5.8], [7.38, 9.93, 10.71], [9.16, 7.25, 5.96], [9.25, 1.47, 8.14], [4.71, 10.96, 4.08], [3.9, 8.95, 5.91], [0.56, 0.73, 7.47], [9.69, 1.22, 3.45], [2.85, 0.4, 10.36], [8.09, 0.46, 1.67]], "Si": [[4.14, 11.0, 9.49], [5.94, 6.29, 3.48], [2.08, 3.71, 3.31], [8.33, 4.74, 8.67], [5.98, 3.68, 5.21], [1.95, 10.94, 0.59], [10.04, 6.09, 5.21], [1.0, 4.74, 7.37], [5.93, 9.58, 0.35], [4.02, 8.09, 9.76], [4.04, 4.02, 7.54], [6.93, 6.79, 0.88], [8.58, 0.08, 3.18], [6.72, 7.54, 8.32], [10.58, 2.03, 7.43], [0.32, 10.49, 6.48], [1.94, 1.57, 2.26], [5.91, 0.78, 4.73], [5.93, 5.35, 9.33], [0.27, 6.21, 2.63], [10.87, 1.56, 4.49], [6.45, 2.36, 9.89], [4.76, 1.05, 7.45], [1.42, 7.89, 0.47], [4.2, 7.52, 1.69], [3.03, 9.36, 7.2], [10.74, 6.56, 9.16], [8.93, 3.64, 5.79], [4.23, 7.94, 4.64], [4.18, 10.29, 2.7], [3.47, 5.19, 5.52], [9.17, 8.36, 7.12], [9.66, 6.25, 0.24]], "Y": [[5.5, 4.14, 1.79], [7.78, 0.02, 8.61], [9.2, 9.35, 0.85]]}}, "density": {"method": "The volume that VASP's r²SCAN+rVV10 gave after the learned potential's quench.", "known_error": "It was 4% from the measured density (root mean square) in 45 oxide glasses and dense films.", "g_per_cm3": 2.72}, "thermal_conductivity": {"method": "Calculated by the harmonic theory of Allen and Feldman, in r²SCAN+rVV10 without spin, by our plane-wave PAW DFT code. That relaxed the cell's atoms again at its volume, to 0.003 eV/Å, and found its force constants by perturbation theory, at 500 eV and Γ. They were interpolated to 4×4×4 wavevectors, with the long-ranged forces of the Born charges. A mode's diffusivity sums its couplings to the others by the heat flux, and we gave that sum's delta function a Gaussian's standard deviation of 1.6 meV, which is four spacings of the lower half of the modes. The modes have Bose–Einstein statistics, and the structure is frozen at every temperature. Anharmonicity, the long free paths of sound waves, any electrons' heat and a film's interfaces are left out.", "known_error": "It usually reads low, and it failed its check on films. For about 55 bulk oxide glasses at room temperature, it gave a median 0.8 of the measured value, and 0.65 to 1.1 for eight in ten. About a quarter of those were measured as diffusivities, which we multiplied by our own heat capacities. For 19 oxide and nitride films the median was 0.8 too, but that range was 0.5 to 1.6, and it predicted the changes between one laboratory's films no better than assuming none. In–Zn and In–Ga–Zn oxides read 0.45 to 0.75, and no oxide of Hf or Zr could be checked. Other temperatures are nearly unchecked, and the cold values can be much lower still, as Si₃N₄'s was at 100 K.", "at_300_k_w_per_m_k": 0.964, "along_x_y_and_z_at_300_k_w_per_m_k": [0.861, 1.03, 1.0], "by_temperature_w_per_m_k": {"100 K": 0.41, "150 K": 0.614, "200 K": 0.765, "250 K": 0.878, "300 K": 0.964, "400 K": 1.08, "500 K": 1.16, "600 K": 1.2}}, "dielectric_response": {"method": "Perturbation theory in r²SCAN+rVV10 by our DFT code, on a shifted 2×2×2 mesh, with the ions' part from the harmonic modes at Γ. One soft mode can dominate that part in a cell.", "known_error": "These weren't themselves checked against measurements. In 356 oxide cells both constants were a median 2% above those of a method in VASP, whose static constant erred by about 25% against measured oxides. That one was 1.6 to 1.8 times too high for five of nine films with much La or Zr, and only 0.4 to 0.6 of the four highest measured constants, those of Nb₂O₅, SrTa₂O₆, LaLuO₃ and a bismuth borate.", "electronic_dielectric_constant": 2.86, "static_dielectric_constant": 6.15, "mean_born_charges_e": {"Al": 2.63, "N": -2.14, "O": -1.82, "Si": 3.16, "Y": 3.5}}, "run_times": ["r²SCAN+rVV10 relaxation, perturbation theory with a field and Allen–Feldman sums in our DFT code (100 atoms): 440 s on 16 vCPUs (AMD EPYC)."]}